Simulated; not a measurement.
{"material": "Ni₂In₃ on InP(110)", "family": "metallic compounds on III–V and II–VI semiconductors", "design": {"semiconductor": "InP", "face": "(110)", "contact": "Ni2In3"}, "name": "Ni₂In₃ on InP(110)", "semiconductor": "InP", "semiconductor_face": "(110)", "contact": "Ni2In3", "contact_structure": "relaxed from COD 1538148", "contact_space_group": "P-3m1", "spin": "none, so any magnetic order is left out", "terminating_element": null, "segregated_element": null, "method": "Periodic cells of alternating semiconductor and contact, each with two interfaces and its own orientation of the contact, which takes the strain. The learned potential PET-MAD chose each cell's endings and arrangement. Our DFT code then relaxed all but the semiconductor's middle in r²SCAN (PAW, 480 eV). A barrier joins r²SCAN's Fermi level to the bulk's HSE06 band edges through the electrostatic potential in that middle, with spin–orbit coupling in the valence edge. It and the interface energy are means of the cell's two interfaces. The interface energy is against the bulk semiconductor and the strained contact, whose strain energy is the learned potential's, at the chemical potentials given, which are in the middle of any range that is left free, and against the pure element for any added atoms. That with no reservoir has each cell at the potentials that favour it least, of those that the two crystals allow. A relaxation has settled once its forces are under 0.12 eV/Å and the next step promises under 0.03 eV, or once they are under 0.35 eV/Å and two steps have gained under 0.03 eV.", "check_against_measurements": {"summary": "This method failed its comparison with measurements on such contacts. Against 47 published barriers of cleanly laid contacts on III–V crystals, nearly all pure metals and two on an antimony-covered face, it was 0.30 eV off (root mean square), and 0.19 eV too low on average. The difference between two contacts on one crystal was 0.22 eV off, which is worse than the 0.17 eV of predicting none, though the difference between two semiconductors under one metal did beat that. These compounds, the ordered alloys and interface energies are unchecked. So these values are this method's, and aren't known to be a real contact's.", "properties": {}}, "notes": ["with one cell, the barrier is that of the arrangement found, and another search could give a different one", "every interface is clean and at 0 K; the search lets the outer 3 to 4 Å of each crystal mix, which for a reactive metal can take up most or all of the contact, as that may be only 11 Å thick", "the search is short and can miss the lowest arrangement, and the barriers have no image lowering or band bending", "the k-mesh is shifted to leave out the zone's centre, so states at a band's very edge aren't sampled; a negative barrier means that the Fermi level lies in the band, and its size is rough", "VASP supplied the band edges' small steps from the k-mesh to the true extrema, and the spin–orbit shift"], "electron_barrier_eV": 0.4, "hole_barrier_eV": 0.93, "hse06_band_gap_eV": 1.34, "interface_energy_J_per_m2": 0.83, "interface_energy_with_no_reservoir_J_per_m2": 0.93, "values_are": "means over the cells", "cells_without_a_result": 0, "barrier_standard_error_eV": 0.14, "barrier_standard_error_is": "from the 0.14 eV by which such a contact's cells usually scatter", "chemical_potentials_against_the_elements_eV": {"In": -0.19, "P": -0.57, "Ni": -0.28}, "cells": [{"contact_face": "(10-10)", "contact_strains_percent": [5.5, 0.8], "area_angstrom2": 98.6, "formula": "In101Ni29P51", "electron_barrier_eV": 0.4, "hole_barrier_eV": 0.93, "interface_energy_J_per_m2": 0.83, "k_mesh": [4, 2, 1], "largest_force_eV_per_angstrom": 0.049, "relaxation_settled": true, "thickest_mixed_layer_angstrom": 0.0, "contact_atoms": 77, "contact_atoms_over_3.6_angstrom_from_the_semiconductors": 56, "structure_from_the_learned_potential": {"lattice_angstrom": [[4.174, 5.904, 0.0], [-12.523, 5.904, 0.0], [-4.791, 4.974, 42.227]], "species": ["In", "In", "In", "In", "Ni", "Ni", "Ni", "Ni", "In", "In", "In", "In", "In", "In", "Ni", "In", "In", "P", "P", "In", "In", "In", "P", "In", "P", "In", "P", "P", "In", "In", "P", "In", "P", "P", "In", "P", "In", "P", "In", "P", "In", "In", "In", "In", "In", "P", "P", "P", "P", "In", "In", "In", "In", "P", "P", "P", "P", "In", "In", "In", "In", "P", "P", "P", "P", "In", "In", "In", "In", "P", "P", "P", "P", "In", "In", "In", "In", "P", "P", "P", "P", "In", "In", "In", "In", "P", "P", "P", "P", "P", "P", "In", "In", "In", "P", "In", "P", "In", "In", "P", "In", "P", "P", "P", "In", "P", "P", "In", "In", "P", "In", "In", "P", "In", "In", "In", "P", "P", "In", "P", "In", "In", "Ni", "Ni", "In", "In", "Ni", "In", "Ni", "In", "In", "In", "In", "Ni", "Ni", "Ni", "Ni", "In", "In", "In", "In", "In", "In", "In", "In", "Ni", "Ni", "Ni", "Ni", "In", "In", "In", "In", "Ni", "Ni", "Ni", "Ni", "In", "In", "In", "In", "In", "In", "In", "In", "Ni", "Ni", "Ni", "Ni", "In", "In", "In", "In", "Ni", "Ni", "Ni", "Ni", "In", "In", "In", "In"], "cartesian_positions_angstrom": [[-0.706, 5.162, -15.877], [-5.949, 3.591, -15.841], [-6.983, 8.099, -15.812], [0.416, 0.847, -15.83], [-9.447, 7.183, -15.804], [2.045, 5.886, -15.768], [-4.348, 8.692, -15.665], [-3.21, 4.261, -15.631], [-3.023, 6.679, -14.475], [-8.157, 5.309, -14.449], [-2.078, 2.245, -14.308], [-8.569, 10.237, -14.224], [1.05, 4.755, -13.629], [-10.39, 7.923, -13.59], [-2.791, 9.01, -13.38], [-4.525, 4.114, -13.362], [-5.416, 8.651, -13.327], [-2.009, 1.591, -11.708], [-2.19, 7.691, -11.669], [-8.408, 11.625, -11.611], [-8.233, 5.63, -11.565], [-0.1, 6.154, -11.506], [-6.267, 7.342, -11.355], [-4.096, 5.974, -11.278], [-10.402, 7.058, -11.262], [-2.0, 2.983, -9.497], [0.025, 4.538, -9.474], [-8.402, 10.301, -9.411], [2.044, 2.935, -9.416], [-6.223, 2.961, -9.368], [-8.322, 4.389, -9.345], [-6.284, 8.882, -9.333], [-4.111, 4.404, -9.293], [-2.067, 1.51, -7.367], [4.151, 5.895, -7.317], [-10.467, 7.382, -7.307], [0.036, 5.904, -7.306], [-2.054, 7.368, -7.3], [-8.366, 5.922, -7.297], [-6.262, 7.371, -7.284], [-4.154, 5.925, -7.26], [-6.262, 8.855, -5.218], [-6.262, 2.952, -5.218], [-10.436, 8.855, -5.218], [-2.087, 2.952, -5.218], [-8.349, 4.428, -5.218], [-4.174, 4.428, -5.218], [-8.349, 10.331, -5.218], [0.0, 4.428, -5.218], [-8.349, 5.904, -3.131], [-4.174, 5.904, -3.131], [-12.524, 5.904, -3.131], [0.0, 5.904, -3.131], [-6.262, 7.38, -3.131], [-2.087, 7.38, -3.131], [-10.436, 7.38, -3.131], [-2.087, 1.476, -3.131], [-6.262, 8.855, -1.044], [-6.262, 2.952, -1.044], [-10.436, 8.855, -1.044], [-2.087, 2.952, -1.044], [-8.349, 4.428, -1.044], [-4.174, 4.428, -1.044], [-8.349, 10.331, -1.044], [0.0, 4.428, -1.044], [-8.349, 5.904, 1.044], [-4.174, 5.904, 1.044], [-12.524, 5.904, 1.044], [0.0, 5.904, 1.044], [-6.262, 7.38, 1.044], [-2.087, 7.38, 1.044], [-10.436, 7.38, 1.044], [-2.087, 1.476, 1.044], [-6.262, 8.855, 3.131], [-6.262, 2.952, 3.131], [-10.436, 8.855, 3.131], [-2.087, 2.952, 3.131], [-8.349, 4.428, 3.131], [-4.174, 4.428, 3.131], [-8.349, 10.331, 3.131], [0.0, 4.428, 3.131], [-8.349, 5.904, 5.218], [-4.174, 5.904, 5.218], [-12.524, 5.904, 5.218], [0.0, 5.904, 5.218], [-6.262, 7.38, 5.218], [-2.087, 7.38, 5.218], [-10.436, 7.38, 5.218], [-2.087, 1.476, 5.218], [-0.0, 4.379, 7.258], [-4.186, 4.397, 7.265], [-2.126, 8.879, 7.269], [-6.266, 8.859, 7.307], [-10.413, 8.845, 7.318], [-8.34, 10.344, 7.324], [-2.096, 2.92, 7.335], [-8.368, 4.464, 7.354], [-0.024, 5.893, 9.285], [-4.216, 5.898, 9.308], [-2.118, 7.335, 9.293], [-8.318, 11.8, 9.43], [-6.277, 7.414, 9.425], [-2.096, 1.419, 9.441], [-10.419, 7.426, 9.461], [-8.352, 5.933, 9.477], [-0.069, 4.365, 11.301], [-4.211, 4.335, 11.311], [-2.145, 8.795, 11.354], [-6.332, 8.887, 11.543], [-8.367, 4.402, 11.56], [-2.151, 2.853, 11.572], [2.042, 2.952, 11.617], [-8.353, 10.495, 11.641], [0.483, 0.688, 13.371], [-4.161, 5.778, 13.389], [-0.602, 5.526, 13.453], [-6.319, 7.208, 13.52], [-2.2, 7.509, 13.566], [-7.839, 4.898, 14.033], [-1.611, 2.201, 14.171], [-9.425, 8.709, 14.328], [-3.955, 3.65, 15.262], [-7.597, 7.212, 15.392], [-2.334, 8.736, 15.376], [1.467, 4.984, 15.392], [-4.995, 8.384, 15.418], [-1.11, 3.957, 15.448], [-10.161, 5.988, 15.502], [-2.44, 1.684, 16.192], [-1.073, 6.602, 16.442], [-7.508, 9.585, 16.591], [0.255, 2.123, 16.59], [-6.337, 5.173, 16.625], [-4.979, 3.09, 17.657], [-6.056, 7.56, 17.748], [0.226, 4.626, 17.765], [-11.232, 6.036, 17.905], [-2.33, 3.894, 17.853], [-8.634, 6.87, 17.928], [-3.384, 8.266, 17.877], [2.865, 5.414, 17.921], [0.75, 7.154, 18.983], [-4.433, 5.647, 19.0], [-5.458, 10.065, 19.039], [1.828, 2.755, 19.111], [-0.759, 1.938, 19.052], [-1.806, 6.39, 19.057], [-7.025, 4.953, 19.164], [-8.061, 9.403, 19.133], [-5.713, 2.942, 20.25], [-6.752, 7.386, 20.304], [-11.999, 5.898, 20.369], [-0.531, 4.402, 20.276], [-0.303, 6.842, 21.469], [-5.511, 5.358, 21.478], [-6.563, 9.778, 21.528], [0.724, 2.422, 21.547], [-1.852, 1.671, 21.536], [-2.89, 6.125, 21.546], [-8.102, 4.634, 21.592], [-9.143, 9.052, 21.611], [-3.893, 3.477, 22.736], [-4.937, 7.913, 22.805], [-10.172, 6.412, 22.765], [1.304, 4.94, 22.751], [-1.253, 4.209, 22.782], [-2.289, 8.664, 22.774], [-7.522, 7.17, 22.81], [3.936, 5.676, 22.851], [-6.205, 5.194, 23.976], [-7.334, 9.558, 24.026], [-0.063, 2.189, 24.035], [-1.037, 6.668, 23.96], [-4.94, 3.231, 25.31], [-6.045, 7.608, 25.358], [-11.265, 6.098, 25.221], [0.196, 4.663, 25.24], [-2.337, 3.886, 25.264], [-3.278, 8.4, 25.31], [-8.596, 6.826, 25.287], [2.84, 5.313, 25.305]]}, "structure_relaxed_in_r2scan": {"lattice_angstrom": [[4.174, 5.904, 0.0], [-12.523, 5.904, 0.0], [-4.795, 4.964, 42.253]], "species": ["In", "In", "In", "In", "Ni", "Ni", "Ni", "Ni", "In", "In", "In", "In", "In", "In", "Ni", "In", "In", "P", "P", "In", "In", "In", "P", "In", "P", "In", "P", "P", "In", "In", "P", "In", "P", "P", "In", "P", "In", "P", "In", "P", "In", "In", "In", "In", "In", "P", "P", "P", "P", "In", "In", "In", "In", "P", "P", "P", "P", "In", "In", "In", "In", "P", "P", "P", "P", "In", "In", "In", "In", "P", "P", "P", "P", "In", "In", "In", "In", "P", "P", "P", "P", "In", "In", "In", "In", "P", "P", "P", "P", "P", "P", "In", "In", "In", "P", "In", "P", "In", "In", "P", "In", "P", "P", "P", "In", "P", "P", "In", "In", "P", "In", "In", "P", "In", "In", "In", "P", "P", "In", "P", "In", "In", "Ni", "Ni", "In", "In", "Ni", "In", "Ni", "In", "In", "In", "In", "Ni", "Ni", "Ni", "Ni", "In", "In", "In", "In", "In", "In", "In", "In", "Ni", "Ni", "Ni", "Ni", "In", "In", "In", "In", "Ni", "Ni", "Ni", "Ni", "In", "In", "In", "In", "In", "In", "In", "In", "Ni", "Ni", "Ni", "Ni", "In", "In", "In", "In", "Ni", "Ni", "Ni", "Ni", "In", "In", "In", "In"], "cartesian_positions_angstrom": [[-0.704, 5.19, -15.918], [-5.94, 3.595, -15.862], [-6.985, 8.11, -15.822], [0.426, 0.855, -15.852], [-9.421, 7.154, -15.781], [2.052, 5.915, -15.777], [-4.368, 8.697, -15.708], [-3.202, 4.278, -15.664], [-3.003, 6.693, -14.526], [-8.128, 5.269, -14.45], [-2.083, 2.263, -14.325], [-8.598, 10.259, -14.246], [1.032, 4.797, -13.646], [-10.334, 7.963, -13.58], [-2.743, 8.973, -13.376], [-4.536, 4.16, -13.398], [-5.358, 8.63, -13.329], [-2.024, 1.584, -11.73], [-2.196, 7.647, -11.658], [-8.416, 11.607, -11.624], [-8.246, 5.663, -11.57], [-0.112, 6.127, -11.485], [-6.275, 7.359, -11.361], [-4.117, 5.958, -11.266], [-10.429, 7.058, -11.268], [-2.021, 2.964, -9.501], [0.012, 4.518, -9.457], [-8.409, 10.301, -9.409], [2.041, 2.926, -9.416], [-6.238, 2.95, -9.379], [-8.322, 4.403, -9.349], [-6.279, 8.894, -9.339], [-4.13, 4.393, -9.285], [-2.075, 1.508, -7.361], [4.147, 5.893, -7.323], [-10.47, 7.382, -7.302], [0.027, 5.902, -7.307], [-2.063, 7.372, -7.301], [-8.364, 5.928, -7.301], [-6.26, 7.378, -7.288], [-4.157, 5.923, -7.263], [-6.262, 8.855, -5.218], [-6.262, 2.952, -5.218], [-10.436, 8.855, -5.218], [-2.087, 2.952, -5.218], [-8.349, 4.428, -5.218], [-4.174, 4.428, -5.218], [-8.349, 10.331, -5.218], [0.0, 4.428, -5.218], [-8.349, 5.904, -3.131], [-4.174, 5.904, -3.131], [-12.524, 5.904, -3.131], [0.0, 5.904, -3.131], [-6.262, 7.38, -3.131], [-2.087, 7.38, -3.131], [-10.436, 7.38, -3.131], [-2.087, 1.476, -3.131], [-6.262, 8.855, -1.044], [-6.262, 2.952, -1.044], [-10.436, 8.855, -1.044], [-2.087, 2.952, -1.044], [-8.349, 4.428, -1.044], [-4.174, 4.428, -1.044], [-8.349, 10.331, -1.044], [0.0, 4.428, -1.044], [-8.349, 5.904, 1.044], [-4.174, 5.904, 1.044], [-12.524, 5.904, 1.044], [0.0, 5.904, 1.044], [-6.262, 7.38, 1.044], [-2.087, 7.38, 1.044], [-10.436, 7.38, 1.044], [-2.087, 1.476, 1.044], [-6.262, 8.855, 3.131], [-6.262, 2.952, 3.131], [-10.436, 8.855, 3.131], [-2.087, 2.952, 3.131], [-8.349, 4.428, 3.131], [-4.174, 4.428, 3.131], [-8.349, 10.331, 3.131], [0.0, 4.428, 3.131], [-8.349, 5.904, 5.218], [-4.174, 5.904, 5.218], [-12.524, 5.904, 5.218], [0.0, 5.904, 5.218], [-6.262, 7.38, 5.218], [-2.087, 7.38, 5.218], [-10.436, 7.38, 5.218], [-2.087, 1.476, 5.218], [0.002, 4.38, 7.254], [-4.182, 4.4, 7.265], [-2.121, 8.878, 7.275], [-6.258, 8.859, 7.31], [-10.41, 8.844, 7.324], [-8.336, 10.342, 7.313], [-2.093, 2.919, 7.339], [-8.362, 4.467, 7.352], [-0.021, 5.879, 9.29], [-4.205, 5.904, 9.307], [-2.105, 7.339, 9.3], [-8.292, 11.799, 9.412], [-6.262, 7.42, 9.425], [-2.087, 1.402, 9.427], [-10.413, 7.436, 9.46], [-8.344, 5.945, 9.469], [-0.048, 4.33, 11.286], [-4.204, 4.345, 11.308], [-2.139, 8.803, 11.361], [-6.298, 8.892, 11.543], [-8.35, 4.424, 11.556], [-2.153, 2.858, 11.533], [2.081, 2.925, 11.659], [-8.342, 10.474, 11.602], [0.389, 0.554, 13.428], [-4.136, 5.814, 13.369], [-0.604, 5.488, 13.425], [-6.292, 7.236, 13.528], [-2.155, 7.496, 13.557], [-7.808, 4.914, 14.037], [-1.635, 2.236, 14.129], [-9.472, 8.695, 14.388], [-3.965, 3.679, 15.265], [-7.609, 7.196, 15.394], [-2.328, 8.734, 15.381], [1.451, 5.016, 15.419], [-4.981, 8.379, 15.437], [-1.121, 3.965, 15.453], [-10.166, 5.973, 15.494], [-2.419, 1.716, 16.118], [-1.099, 6.605, 16.464], [-7.493, 9.601, 16.592], [0.276, 2.149, 16.593], [-6.349, 5.157, 16.648], [-4.962, 3.077, 17.675], [-6.053, 7.551, 17.748], [0.203, 4.636, 17.79], [-11.252, 6.066, 17.925], [-2.337, 3.891, 17.859], [-8.639, 6.863, 17.916], [-3.39, 8.295, 17.91], [2.865, 5.406, 17.946], [0.768, 7.137, 19.004], [-4.43, 5.651, 19.008], [-5.471, 10.083, 19.061], [1.837, 2.736, 19.128], [-0.753, 1.956, 19.07], [-1.794, 6.424, 19.09], [-7.028, 4.958, 19.178], [-8.069, 9.388, 19.138], [-5.699, 2.962, 20.264], [-6.768, 7.386, 20.3], [-12.008, 5.892, 20.376], [-0.538, 4.403, 20.284], [-0.311, 6.841, 21.483], [-5.53, 5.372, 21.491], [-6.564, 9.779, 21.537], [0.721, 2.422, 21.557], [-1.858, 1.68, 21.552], [-2.896, 6.129, 21.566], [-8.104, 4.622, 21.611], [-9.149, 9.067, 21.619], [-3.892, 3.478, 22.753], [-4.936, 7.91, 22.806], [-10.164, 6.414, 22.759], [1.303, 4.949, 22.758], [-1.259, 4.226, 22.784], [-2.275, 8.661, 22.789], [-7.533, 7.167, 22.79], [3.946, 5.676, 22.862], [-6.212, 5.206, 23.993], [-7.335, 9.558, 24.032], [-0.057, 2.198, 24.038], [-1.034, 6.671, 23.989], [-4.951, 3.24, 25.312], [-5.996, 7.637, 25.347], [-11.273, 6.121, 25.198], [0.19, 4.655, 25.242], [-2.333, 3.881, 25.278], [-3.282, 8.401, 25.321], [-8.575, 6.849, 25.286], [2.835, 5.308, 25.311]]}}], "notes_on_the_results": {"notes": ["the search could add or remove atoms at the chemical potentials given, as if from a reservoir, and the interface energy includes what that gained; had the two crystals been their only source, with pure elements left over, the same cells would give 0.93 J/m², or less if those elements reacted in turn"]}, "run_times": ["structure search with the learned potential PET-MAD (181 atoms): 1,130 s on 16 vCPUs (AMD EPYC).", "r²SCAN relaxation in our DFT code (181 atoms): 279 s on 16 vCPUs (Intel Xeon).", "r²SCAN single point in our DFT code (181 atoms): 328 s on 60 vCPUs (AMD EPYC)."]}